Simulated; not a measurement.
{"formula": "CaNi3As2", "space_group": "C2/m", "property": "orbital make-up of the electronic states", "method": {"name": "r²SCAN, with Löwdin's projections of the states", "program": "our DFT code", "known_error": "In our tests on 61 crystals, our DFT code and VASP agreed within 0.05 eV on a centre and 1 point on a share nine times in ten, but another choice of orbitals often changes a share by 10 to 60% of itself, and typically moves a centre by 0.1 eV, or by 0.3 for an early metal's d and 0.7 for a metal's p."}, "notes": ["Our DFT code projects the states on free atoms' orbitals, made orthogonal by Löwdin's method, and our own script averages over energy, so counts and shares are approximate.", "A shell's centre is the mean energy of the middle 80% of its filled states, over all its element's atoms, and its marks are the means around their 10% and 90% points. Its count includes its share of the bonds, so a formally empty shell has one too.", "Energies are from the Fermi level, and states are counted down to −12 eV, or −17 for As 4s and As 4p. A shell may have gaps between its marks, so its centre is a mean and needn't be a level. Weight in a distant band can pull a mark far out, and the centre too.", "Densities of states are of both spins, and are converged to about 5%, except beside narrow peaks and in dips. Those at the Fermi level are averaged over about 0.1 eV, so beside a steep edge they take in its tail.", "The rest of the states lies in shells that aren't named, such as most elements' outer s, or in no orbital, as between the atoms. Most metals' empty p shells aren't projected on, so their neighbours' counts and shares take in part of that weight.", "The empty d shell of Ca is projected on for the shares, and not for the counts.", "The d shell of Ca is wide enough to take in part of the neighbours' states, so its weight at the Fermi level can be too high."], "caution": "The crystal's structure or ground state is in some doubt; see the notes after the results.", "values": {"filled_shells": {"Ni 3d": {"electrons_per_atom": 8.9, "centre_eV": -2.05, "lower_mark_eV": -4.0, "upper_mark_eV": -0.8}, "As 4s": {"electrons_per_atom": 1.7, "centre_eV": -12.16, "lower_mark_eV": -13.4, "upper_mark_eV": -7.4}, "As 4p": {"electrons_per_atom": 4.1, "centre_eV": -4.45, "lower_mark_eV": -6.5, "upper_mark_eV": -1.4}}, "states_at_the_fermi_level_per_eV_per_atom": 0.63, "mean_states_per_eV_per_atom_in_ranges_from_the_fermi_level": {"−1.5 to 0 eV": 1.07, "−0.3 to 0 eV": 0.57, "0 to 0.3 eV": 0.72, "0 to 1.5 eV": 0.41}, "shares_at_the_fermi_level_percent": {"Ni 3d": 64, "As 4p": 21, "Ca 3d": 8, "As 4s": 2, "the rest": 6}, "states_at_the_fermi_level_per_eV_per_atom_of_its_element": {"Ca 3d": 0.29, "Ni 3d": 0.81, "As 4s": 0.029, "As 4p": 0.41}}, "structure": {"cell": {"a": 14.739, "b": 3.812, "c": 7.196, "beta": 114.06}, "sites": [["Ca", "4i", 0.15, 0, 0.064], ["Ni", "4i", 0.0463, 0, 0.3862], ["Ni", "4i", 0.3144, 0, 0.5556], ["Ni", "4i", 0.4102, 0, 0.3422], ["As", "4i", 0.1913, 0, 0.6818], ["As", "4i", 0.4774, 0, 0.803]], "relaxed_in": "r²SCAN", "starting_structure": "a calculated one from the Alexandria database"}, "ground_state": {"method": "r²SCAN", "program": "our DFT code", "energy_above_hull_meV_per_atom": 41, "magnetic_order": "none"}, "notes_on_the_results": {"notes": ["Within 1.5 eV of the Fermi level the density of states, per eV and atom and averaged over about 0.1 eV, is highest (2.27) at the lower end of that range. Within 1.5 eV of the Fermi level it is lowest (0.21) at the upper end of that range.", "The remaining notes are on the crystal's structure and ground state.", "The crystal lies 41 meV per atom above another structure of this formula, one from Alexandria in space group C2/m too but with its atoms arranged differently."]}, "run_times": {"this_property": ["Our DFT code, r²SCAN single point with density of states, 2 runs (12 atoms, 600 k-points, 3,240-point k-mesh for the density of states): 93 s to 2.1 min each on 16 vCPUs (Intel Xeon).", "Of these, the runs added for the analysis of the shells (methods run: r²SCAN) used 25 vCPU-minutes.", "Of these, the runs added for the analysis of the Fermi level (methods run: r²SCAN) used 33 vCPU-minutes.", "A calculation may also rest on runs that weren't added for it."]}}